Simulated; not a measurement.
{"formula": "Ta5Nb2W5", "space_group": "C2/m", "property": "plasma frequency and Fermi velocity", "method": {"name": "r²SCAN", "program": "The DFT code and BoltzTraP2 26.3.1", "known_error": "In our tests on 28 metals, its plasma frequencies missed the measured ones by 13% in the median and were mostly too high, most of all in the magnets Fe and FeSn, at 1.7 and 2.6 times the measured."}, "notes": ["BoltzTraP2 interpolated the bands from 16502 irreducible k-points. The sums over the Fermi surface are at 300 K, without spin–orbit coupling. The plasma frequency is Drude's, unscreened. All electrons are taken to have one mean free path λ, which isn't calculated. Correlations that make electrons heavier are left out."], "structure": {"cell": {"a": 9.705, "b": 4.572, "c": 9.742, "beta": 109.64}, "sites": [["Ta", "2a", 0, 0, 0], ["Ta", "4i", 0.1647, 0, 0.5028], ["Ta", "4i", 0.2517, 0, 0.2501], ["Nb", "4i", 0.0815, 0, 0.7534], ["W", "2d", 0, 0.5, 0.5], ["W", "4i", 0.3319, 0, 0.9969], ["W", "4i", 0.4193, 0, 0.7525]], "relaxed_in": "r²SCAN", "starting_structure": "a calculated one from the Alexandria database"}, "values": {"plasma_frequency_eV": 5.9, "rms_fermi_velocity_1e5_m_per_s": 5.24, "resistivity_times_mean_free_path_1e-16_ohm_m2": 8.25, "lowest_plasma_frequency_eV": 5.62, "highest_plasma_frequency_eV": 6.05, "resistivity_times_mean_free_path_along_best_axis_1e-16_ohm_m2": 7.78, "resistivity_times_mean_free_path_along_worst_axis_1e-16_ohm_m2": 9.27}, "ground_state": {"method": "r²SCAN", "program": "dft", "energy_above_hull_meV_per_atom": 30, "magnetic_order": "none"}, "notes_on_the_results": {"notes": ["The plasma frequency is 6.05 eV along b, 6.02 at 13° from c and 5.62 at 13° from the normal to the bc plane, with a root mean square of 5.90. On their own k-mesh, these sums have 0.82 states per eV and atom at the Fermi level.", "The resistivity times λ is 7.78 × 10⁻¹⁶ Ω m² at 10° from c, 7.87 along b and 9.27 at 10° from the normal to the bc plane, with a harmonic mean of 8.25."]}, "run_times": {"this_property": ["r²SCAN single point with band energies, 30 runs (12 atoms, 240 k-points): from 13 s (bands at 116 k-points) to 50 s (bands at 1,101 k-points) on 16 vCPUs (AMD EPYC), summing to 18 min.", "BoltzTraP2, band interpolation and Boltzmann transport, 4 runs (12 atoms, 11 bands): from 6 s (270 irreducible k-points) to 23 s (2,046 irreducible k-points) on 4 vCPUs (AMD EPYC), summing to 46 s.", "BoltzTraP2, band interpolation and Boltzmann transport, 2 runs (12 atoms, 11 bands): 1.8 min (5,762 irreducible k-points) and 16 min (16,502 irreducible k-points) on 32 vCPUs.", "Together these used 14 vCPU-hours."]}}